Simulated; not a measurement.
{"formula": "K2MoBr6", "space_group": "I4/m", "property": "orbital make-up of the electronic states", "method": {"name": "r²SCAN+U+rVV10 (U = 2.7 eV on Mo), with Löwdin's projections of the states", "program": "our DFT code", "known_error": "In our tests on eleven compounds of Cr to Ni, VASP's U, which acts on other orbitals than our DFT code's, gave the d states 1 to 9 points more of the valence edge, in one made the lowest empty state another band's, and moved the d states' centre up by up to 0.4 eV and the anion's p down by up to 0.6 in the five where those were compared, while another choice of orbitals often changes a share by 10 to 60% of itself."}, "notes": ["Our DFT code projects the states on free atoms' orbitals, made orthogonal by Löwdin's method, and our own script averages over energy, so counts and shares are approximate.", "A shell's centre is the mean energy of the middle 80% of its filled states, over all its element's atoms, and its marks are the means around their 10% and 90% points. Its count includes its share of the bonds, so a formally empty shell has one too.", "Energies are from the valence-band top, and states are counted down to −17 eV. A shell may have gaps between its marks, so its centre is a mean and needn't be a level. Weight in a distant band can pull a mark far out, and the centre too.", "The U lowers the filled states of the shell that it acts on and raises the empty ones, so these figures depend on its size.", "The shares of the highest filled and the lowest empty state are means over any states that are degenerate with them. Those within 0.3 eV can differ, since a flatter band nearby can outweigh that state.", "The rest of the states lies in shells that aren't named, such as most elements' outer s, or in no orbital, as between the atoms. Most metals' empty p shells aren't projected on, so their neighbours' counts and shares take in part of that weight.", "These states are calculated without spin–orbit coupling, which would split Br 4p.", "The remaining notes are on the crystal's structure and ground state.", "r²SCAN+U+rVV10 can choose the wrong magnetic order, or give one to a crystal that really has none."], "caution": "The crystal's structure or ground state is in some doubt; see the notes after the results.", "values": {"filled_shells": {"K 3p": {"electrons_per_atom": 6.0, "centre_eV": -12.15, "lower_mark_eV": -12.2, "upper_mark_eV": -12.1}, "Mo 4d": {"electrons_per_atom": 4.5, "centre_eV": -2.85, "lower_mark_eV": null, "upper_mark_eV": -0.4}, "Br 4p": {"electrons_per_atom": 5.4, "centre_eV": -1.54, "lower_mark_eV": -3.3, "upper_mark_eV": -0.3}}, "shares_within_0.3_eV_of_the_valence_band_top_percent": {"Br 4p": 83, "Mo 4d": 15, "the rest": 1}, "shares_within_0.3_eV_of_the_conduction_band_bottom_percent": {"Mo 4d": 62, "Br 4p": 35, "the rest": 2}, "shares_of_the_highest_filled_state_percent": {"Br 4p": 67, "Mo 4d": 31, "the rest": 1}, "shares_of_the_lowest_empty_state_percent": {"Mo 4d": 68, "Br 4p": 29, "the rest": 3}}, "structure": {"cell": {"a": 6.988, "c": 11.233}, "sites": [["K", "4d", 0, 0.5, 0.25], ["Mo", "2a", 0, 0, 0], ["Br", "4e", 0, 0, 0.2322], ["Br", "8h", 0.1918, 0.3079, 0]], "relaxed_in": "r²SCAN+U+rVV10 (U = 2.7 eV on Mo)", "starting_structure": "a calculated one, made by putting other elements into a structure from the Materials Project or the Crystallography Open Database and relaxing it with the learned potential PET-OMat"}, "ground_state": {"method": "r²SCAN+U+rVV10", "program": "our DFT code", "energy_above_hull_meV_per_atom": 0, "magnetic_order": "antiferromagnetic"}, "notes_on_the_results": {"notes": ["Part of Mo 4d lies far down, among the s bands, which pull its lower mark down to −6.0 eV, so that isn't given as a value.", "The highest energy at which K 3p holds most of the states is −12.08 eV, and the next band begins 8.05 eV above that.", "The remaining notes are on the crystal's structure and ground state.", "The electrons with a U may settle in several states, and this is the lowest that a search found in this cell.", "The gap in r²SCAN+U+rVV10 may be too narrow, but a U on Mo or W can also open a gap in a crystal that is really a metal."]}, "run_times": {"this_property": ["Our DFT code, r²SCAN+U+rVV10 single point with density of states (18 atoms, 48 k-points, 384-point k-mesh for the density of states, spin-polarised): 2.5 min on 16 vCPUs (Intel Xeon)."]}}